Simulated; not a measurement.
{"formula": "Pt5Sn", "space_group": "C2/m", "property": "relaxed structure and formation energy", "method": {"name": "r²SCAN", "program": "our DFT code", "known_error": "On alloys and other crystals with few anions or none in our tests, it missed measured formation enthalpies by 0.05 eV per atom and volumes by 1.5% on average. Its competing phases and elements may have used any of our builds. Put on one zero, their energies agreed within 0.13 meV per atom in nine of ten, but about one magnetic run in fifty ended in another state."}, "notes": ["A learned potential took the relaxation's first steps, and DFT finished it. No distortion of lower symmetry was looked for, except any that an order of spins or orbitals brings, so the crystal may be unstable against one.", "The values with spin–orbit coupling rest on a further run, with no atom moved. All the others leave it out. In our tests on six compounds, our DFT code and VASP differed by 0.01 eV per atom on average in the coupling's effect on the formation energy.", "The hull is built from a list of measured and predicted phases of these elements, in the same method. Most of those were relaxed by a learned potential and then loosely by DFT, which in a few left the potential's cell as it was.", "In our tests the cohesive energies of 22 transition metals missed by 0.4 eV per atom on average, and a compound carries its elements' errors in proportion.", "The states at the Fermi level are averaged over about 0.1 eV.", "A label such as Pt1 counts that element's sites, in the structure's order.", "The formation energy is relative to fcc Pt and grey Sn.", "r²SCAN puts grey tin, the reference for Sn, about 0.1 eV per atom too far below white tin, the metal (against the real difference in Mehl et al., arXiv:2010.07168). So a metal's formation energy can be about 0.1 eV too high for each Sn atom, as our fit to measured intermetallics also finds, with a wide scatter. That changes its energy above the hull only where elemental Sn is a competing phase."], "structure": {"cell": {"a": 8.761, "b": 4.045, "c": 5.648, "beta": 106.79}, "sites": [["Pt", "2a", 0, 0, 0], ["Pt", "4i", 0.3343, 0, 0.1666], ["Pt", "4i", 0.3327, 0, 0.6711], ["Sn", "2c", 0, 0, 0.5]], "relaxed_in": "r²SCAN", "before_relaxation": {"source": "a calculated one from the Open Quantum Materials Database", "space_group": "C2/m", "cell": {"a": 8.826, "b": 4.08, "c": 5.683, "beta": 106.75}, "sites": [["Pt", "2a", 0, 0, 0], ["Pt", "4i", 0.3327, 0, 0.1645], ["Pt", "4i", 0.3337, 0, 0.6702], ["Sn", "2c", 0, 0, 0.5]]}}, "values": {"formation_energy_eV_per_atom": -0.226, "energy_above_hull_meV_per_atom": 36, "cohesive_energy_eV_per_atom": 5.5, "band_gap_eV": 0.0, "states_at_fermi_level_per_eV_per_atom": 0.81, "unenhanced_sommerfeld_coefficient_mJ_per_K2_per_mol_of_atoms": 1.91, "density_g_per_cm3": 18.96, "volume_Å3_per_atom": 15.97, "magnetic_order": "none", "formation_energy_with_spin_orbit_eV_per_atom": -0.198, "band_gap_with_spin_orbit_eV": 0.0, "states_at_fermi_level_with_spin_orbit_per_eV_per_atom": 0.75, "dimensions_of_bonding": 3, "is_polar": false, "nearest_neighbours_Å": {"Pt–Pt": 2.79, "Pt–Sn": 2.79}, "neighbours": {"Pt1": "10 Pt (6 at 2.81 and 4 at 2.85 Å) and 2 Sn at 2.82 Å [cuboctahedron]", "Pt2": "10 Pt at 2.79 to 2.86 Å and 2 Sn at 2.86 Å [cuboctahedron]", "Pt3": "9 Pt at 2.79 to 2.88 Å and 3 Sn (1 at 2.79 and 2 at 2.83 Å) [cuboctahedron]", "Sn": "12 Pt at 2.79 to 2.86 Å [cuboctahedron]"}, "lowest_mixture_of_other_formulas": [{"formula": "Pt3Sn", "space_group": "Pm-3m", "share_of_atoms": 0.667, "formation_energy_eV_per_atom": -0.393, "structure_is_from": "the Materials Project"}, {"formula": "Pt", "share_of_atoms": 0.333}], "energy_above_that_mixture_meV_per_atom": 36}, "notes_on_the_results": {"notes": ["Another structure of this formula, one from Alexandria in space group Cmmm, lies 8 meV per atom below the crystal. That structure has a formation energy of −0.234 eV per atom and 16.0 Å³ per atom, and is listed with 6 atoms in its primitive cell. On its own mesh of k-points, that structure's gap is zero in r²SCAN.", "No lower state came from starting with parallel or opposed spins."]}, "run_times": {"relaxation_and_ground_state": ["The learned potential PET-MAD, first guess at the structure, which DFT may not use (6 atoms): 9 s on 4 vCPUs (AMD EPYC).", "Our DFT code, r²SCAN single point, 13 runs (6 atoms): from 14 s (384 k-points, light settings) to 64 s (384 k-points, spin-polarised, light settings) on 4 vCPUs (Intel Xeon), summing to 6.6 min.", "Our DFT code, r²SCAN single point, 4 runs (12 atoms, 192 k-points, spin-polarised, light settings): 11 to 13 s each on 16 vCPUs, summing to 48 s.", "Our DFT code, r²SCAN relaxation, 2 runs (6 atoms): 8 s (480 k-points, 7 steps) and 12 s (972 k-points, 4 steps) on 16 vCPUs (AMD EPYC).", "Our DFT code, r²SCAN single point with band energies (6 atoms, 480 k-points, bands at 598 k-points): 9 s on 16 vCPUs (AMD EPYC).", "Our DFT code, r²SCAN single point with density of states (6 atoms, 196 k-points, 1,568-point k-mesh for the density of states): 28 s on 16 vCPUs (AMD EPYC).", "Our DFT code, r²SCAN+SOC single point with density of states (6 atoms, 196 k-points, 1,568-point k-mesh for the density of states): 25 s on 16 vCPUs (AMD EPYC).", "Together these used 62 vCPU-minutes."]}}